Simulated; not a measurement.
{"formula": "Ba4Pt3O9", "space_group": "P1", "property": "relaxed structure and formation energy", "method": {"name": "r²SCAN", "program": "dft", "known_error": "On oxides and halides in our tests, it missed measured formation enthalpies by 0.07 eV per atom and volumes by 1% on average. Its competing phases and elements may have used any of our builds. Put on one zero, their energies agreed within 0.13 meV per atom in nine of ten, but about one magnetic run in fifty ended in another state."}, "notes": ["A learned potential took the relaxation's first steps, and DFT finished it. No distortion of lower symmetry was looked for, except any that an order of spins or orbitals brings, so the crystal may be unstable against one.", "The values with spin–orbit coupling rest on a further run, with no atom moved. All the others leave it out.", "The hull is built from a list of measured and predicted phases of these elements, in the same method. Most of those were relaxed by a learned potential and then loosely by DFT, which in a few left the potential's cell as it was.", "In our tests the cohesive energies of 22 transition metals missed by 0.4 eV per atom on average, and a compound carries its elements' errors in proportion.", "A label such as Ba1 counts that element's sites, in the structure's order.", "The formation energy is relative to bcc Ba, fcc Pt and O₂ molecules.", "In our tests on compounds of Rh, Ir, Pd, Pt or Au with oxygen or a halogen, the gap in r²SCAN was typically 30 to 50% narrower than HSE06's, which may itself be too wide."], "values": {"formation_energy_eV_per_atom": -1.928, "energy_above_hull_meV_per_atom": 0, "cohesive_energy_eV_per_atom": 5.1, "band_gap_eV": 2.02, "gap_is_direct": false, "least_direct_gap_eV": 2.12, "density_g_per_cm3": 8.32, "volume_Å3_per_atom": 15.94, "magnetic_order": "none", "formation_energy_with_spin_orbit_eV_per_atom": -1.937, "band_gap_with_spin_orbit_eV": 1.93, "least_direct_gap_with_spin_orbit_eV": 2.04, "dimensions_of_bonding": 3, "is_polar": true, "nearest_neighbours_Å": {"Pt–O": 1.97, "Ba–O": 2.58}, "neighbours": {"Ba1 and Ba8": "9 O at 2.58 to 3.01 Å", "Ba2": "9 O at 2.62 to 3.29 Å", "Ba3 and Ba7": "9 O at 2.61 to 3.33 Å and 2 Pt at 3.25 to 3.29 Å", "Ba4 and Ba6": "8 O at 2.66 to 2.93 Å", "Ba5": "8 O at 2.59 to 3.03 Å", "Ba9": "9 O at 2.61 to 3.25 Å and 3 Pt (1 at 3.27, 1 at 3.32 and 1 at 3.37 Å)", "Ba10": "10 O at 2.80 to 3.18 Å", "Ba11": "10 O at 2.73 to 3.39 Å and 2 Pt at 3.34 Å", "Ba12": "10 O at 2.73 to 3.32 Å", "Pt1, Pt3 and Pt5": "4 O at 2.04 to 2.07 Å [PtO₄ square, angles 78 to 102°]", "Pt2, Pt4, Pt6, Pt7, Pt8 and Pt9": "6 O at 1.97 to 2.14 Å [PtO₆ octahedron, angles 79 to 101°]", "O1, O6, O7, O12, O18 and O22": "1 Pt at 1.97 to 2.01 Å and 4 Ba at 2.58 to 2.97 Å", "O2, O3, O10 and O11": "2 Pt at 2.02 to 2.07 Å (95 to 96° apart) and 4 Ba (3 at 2.66 to 2.98 and 1 at 3.32 to 3.39 Å)", "O4, O5, O8, O9, O14, O15, O19, O20, O21, O25, O26 and O27": "2 Pt at 2.02 to 2.13 Å (82 to 96° apart) and 4 Ba at 2.66 to 3.21 Å", "O13": "2 Pt at 2.14 Å (81° apart) and 4 Ba (2 at 2.79, 1 at 2.84 and 1 at 2.85 Å)", "O16": "2 Pt at 2.01 and 2.04 Å (96° apart) and 4 Ba at 2.61 to 3.29 Å", "O17, O23 and O24": "2 Pt at 2.01 to 2.06 Å (96° apart) and 4 Ba (1 at 2.61 to 2.62 and 3 at 2.94 to 3.33 Å)"}, "shortest_distances_of_other_pairs_Å": {"Pt–Pt": 2.78, "Ba–Ba": 3.78}, "lowest_mixture_of_other_formulas": [{"formula": "Ba5Pt2O9", "space_group": "P321", "share_of_atoms": 0.5, "formation_energy_eV_per_atom": -2.183, "structure_is_from": "the Materials Project"}, {"formula": "BaPtO3", "space_group": "P6_3cm", "share_of_atoms": 0.469, "formation_energy_eV_per_atom": -1.738, "structure_is_by_analogy": true}, {"formula": "Pt", "share_of_atoms": 0.031}], "energy_above_that_mixture_meV_per_atom": -22}, "structure": {"cell": {"a": 8.625, "b": 10.063, "c": 10.143, "alpha": 60.35, "beta": 89.81, "gamma": 89.71}, "sites": [["Ba", "1a", 0, 0, 0], ["Ba", "1a", -0.0002, 0.6528, 0.6919], ["Ba", "1a", 0.0015, 0.2883, 0.3358], ["Ba", "1a", 0.2513, 0.6898, 0.0032], ["Ba", "1a", 0.2509, 0.972, 0.3419], ["Ba", "1a", 0.2531, 0.3096, 0.6539], ["Ba", "1a", 0.499, 0.3356, 0.3128], ["Ba", "1a", 0.5014, 0.9915, 0.0178], ["Ba", "1a", 0.5033, 0.6278, 0.6704], ["Ba", "1a", 0.7485, 0.985, 0.3292], ["Ba", "1a", 0.7506, 0.6726, 0.0035], ["Ba", "1a", 0.7522, 0.3109, 0.6751], ["Pt", "1a", 0.0067, 0.5704, 0.4122], ["Pt", "1a", 0.1557, 0.9857, 0.6741], ["Pt", "1a", 0.2512, 0.3975, 0.9309], ["Pt", "1a", 0.3453, 0.6508, 0.3365], ["Pt", "1a", 0.4943, 0.9821, 0.5981], ["Pt", "1a", 0.5902, 0.3213, 0.0088], ["Pt", "1a", 0.6686, 0.6493, 0.3364], ["Pt", "1a", 0.8322, 0.9856, 0.6752], ["Pt", "1a", 0.9125, 0.3194, 0.0088], ["O", "1a", 0.024, 0.1413, 0.1772], ["O", "1a", 0.067, 0.3229, 0.8568], ["O", "1a", 0.0682, 0.4703, 0.0096], ["O", "1a", 0.1914, 0.5026, 0.3289], ["O", "1a", 0.1916, 0.6394, 0.4921], ["O", "1a", 0.2301, 0.8285, 0.1745], ["O", "1a", 0.273, 0.0022, 0.8353], ["O", "1a", 0.3062, 0.1297, 0.514], ["O", "1a", 0.3113, 0.8324, 0.6789], ["O", "1a", 0.4342, 0.4766, 0.0018], ["O", "1a", 0.4368, 0.3192, 0.8587], ["O", "1a", 0.4767, 0.1507, 0.1814], ["O", "1a", 0.5069, 0.4838, 0.49], ["O", "1a", 0.5072, 0.6569, 0.1834], ["O", "1a", 0.5066, 0.7899, 0.3508], ["O", "1a", 0.6772, 0.8333, 0.6824], ["O", "1a", 0.6797, 0.13, 0.5208], ["O", "1a", 0.7159, 0.9993, 0.8361], ["O", "1a", 0.7508, 0.1778, 0.0028], ["O", "1a", 0.751, 0.3268, 0.1526], ["O", "1a", 0.7525, 0.4779, 0.8524], ["O", "1a", 0.7829, 0.8218, 0.1731], ["O", "1a", 0.8207, 0.6393, 0.4908], ["O", "1a", 0.8248, 0.5025, 0.3305], ["O", "1a", 0.9932, 0.141, 0.6606], ["O", "1a", 0.995, 0.9699, 0.5251], ["O", "1a", 0.9949, 0.8399, 0.8276]], "relaxed_in": "r²SCAN", "before_relaxation": {"source": "a calculated one from the Materials Project", "space_group": "P1", "cell": {"a": 8.654, "b": 10.122, "c": 10.196, "alpha": 60.35, "beta": 89.86, "gamma": 89.74}, "sites": [["Ba", "1a", 0, 0, 0], ["Ba", "1a", 0.0002, 0.6527, 0.6934], ["Ba", "1a", 0.0018, 0.2872, 0.3374], ["Ba", "1a", 0.2512, 0.6894, 0.0042], ["Ba", "1a", 0.2505, 0.9705, 0.3437], ["Ba", "1a", 0.2532, 0.3089, 0.6545], ["Ba", "1a", 0.4986, 0.3358, 0.3137], ["Ba", "1a", 0.5013, 0.9903, 0.02], ["Ba", "1a", 0.5026, 0.6269, 0.6709], ["Ba", "1a", 0.7487, 0.9845, 0.3305], ["Ba", "1a", 0.7505, 0.6707, 0.0046], ["Ba", "1a", 0.7524, 0.3109, 0.6765], ["Pt", "1a", 0.007, 0.5704, 0.4129], ["Pt", "1a", 0.155, 0.9851, 0.6749], ["Pt", "1a", 0.2509, 0.3964, 0.9325], ["Pt", "1a", 0.3457, 0.6501, 0.3377], ["Pt", "1a", 0.4937, 0.9816, 0.5996], ["Pt", "1a", 0.5899, 0.3207, 0.0098], ["Pt", "1a", 0.6689, 0.6487, 0.3375], ["Pt", "1a", 0.8318, 0.985, 0.6763], ["Pt", "1a", 0.9121, 0.3189, 0.0096], ["O", "1a", 0.0233, 0.1408, 0.1778], ["O", "1a", 0.0666, 0.3226, 0.8579], ["O", "1a", 0.068, 0.4694, 0.0108], ["O", "1a", 0.1917, 0.5021, 0.3303], ["O", "1a", 0.1922, 0.6388, 0.493], ["O", "1a", 0.2309, 0.8276, 0.1756], ["O", "1a", 0.2721, 0.0013, 0.8362], ["O", "1a", 0.3056, 0.1287, 0.5151], ["O", "1a", 0.3104, 0.8321, 0.6795], ["O", "1a", 0.4339, 0.4756, 0.003], ["O", "1a", 0.4363, 0.3186, 0.8602], ["O", "1a", 0.4771, 0.1502, 0.1823], ["O", "1a", 0.5072, 0.4834, 0.4911], ["O", "1a", 0.5073, 0.6561, 0.1849], ["O", "1a", 0.5069, 0.7889, 0.352], ["O", "1a", 0.6765, 0.8332, 0.6837], ["O", "1a", 0.6789, 0.129, 0.5227], ["O", "1a", 0.717, 0.9984, 0.8376], ["O", "1a", 0.7504, 0.1777, 0.0034], ["O", "1a", 0.751, 0.3264, 0.1534], ["O", "1a", 0.7521, 0.4772, 0.8536], ["O", "1a", 0.7823, 0.8212, 0.1743], ["O", "1a", 0.8213, 0.639, 0.4914], ["O", "1a", 0.8251, 0.5024, 0.3317], ["O", "1a", 0.9929, 0.1402, 0.6614], ["O", "1a", 0.9943, 0.9695, 0.526], ["O", "1a", 0.9946, 0.8394, 0.8281]]}}, "notes_on_the_results": {"notes": ["Through its 8 to 10 O, each Ba shares faces with 4 to 6 Ba and 2 to 4 Pt, edges with 2 to 4 Ba and 0 to 2 Pt, and corners with 4 to 6 Ba and 3 to 6 Pt. Through its 4 to 6 O, each Pt shares faces with 0 to 6 Ba and 0 to 1 Pt, edges with 0 to 4 Ba and 1 to 2 Pt, and corners with 6 to 8 Ba.", "No moments survive from a start with parallel spins.", "The band gap is indirect, from the zone-boundary point k = (0.5, 0, 0.5) to Γ. The least direct gap lies at Γ. Here k is in the reciprocal axes of the conventional cell."]}, "run_times": {"relaxation_and_ground_state": ["The learned potential PET-MAD, first guess at the structure, which DFT may not use (48 atoms): 21 s on 4 vCPUs (AMD EPYC).", "r²SCAN single point, 3 runs (48 atoms): from 17 s (8 k-points) to 77 s (64 k-points) on 16 vCPUs, summing to 2.1 min.", "r²SCAN relaxation (48 atoms, 18 k-points, 5 steps): 62 s on 16 vCPUs (Intel Xeon).", "r²SCAN single point with band energies, 2 runs (48 atoms, 18 k-points): 42 s (bands at 14 k-points) and 85 s (bands at 36 k-points) on 16 vCPUs (Intel Xeon).", "r²SCAN+SOC single point with band energies (48 atoms, 8 k-points, bands at 12 k-points): 2.1 min on 16 vCPUs (Intel Xeon).", "Together these used 2.0 vCPU-hours."]}}